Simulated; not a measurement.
{"material": "amorphous Sn₄₂Zn₄₀Ga₁₈ oxide", "family": "amorphous oxide semiconductors", "design": {"base": "Sn", "second": "Zn", "second_percent": 40, "third": "Ga", "third_percent": 18, "fourth": null, "fourth_percent": 0}, "nominal_atomic_percent": {"Ga": 7.17, "O": 60.16, "Sn": 16.73, "Zn": 15.94}, "method": "One cell of this glass, which learned potentials quenched from the melt and DFT then relaxed. One cell's values scatter about the glass's. Springs kept the hot anions from pairing. So fast a quench leaves more disorder than a real glass has, and the composition may really crystallise or unmix. VASP then calculated the cells in r²SCAN+rVV10 at one k-point, without spin. A cell counts as relaxed if no force is over 0.15 eV/Å. A learned potential proposes how the ions follow a strain or a field, and directions in which it slides are pinned. That can leave one cell's modulus a fifth too high. The moduli are Voigt's averages, an upper bound. Neighbours are counted within 1.32 times the cation's usual distance to its three nearest anions, and their means are over the cations. The mean bond length averages each kind of bond's median. The formation energy is from the elements' crystals and molecules, whose runs had their own cutoff and k-meshes, with no correction. The electrons' responses are plain r²SCAN's. ε∞ is from our DFT code, by perturbation theory on a 3×3×3 mesh, with the cells as VASP had relaxed them. The ions' part of κ is VASP's, with Born charges from a finite field at one k-point. The spectrum is VASP's, of independent electrons on a 3×3×3 mesh, with the empty bands raised by HSE06's shift. Tauc's line is fitted where α is 30,000 to 200,000 per cm, and no gap is given where it ends well below the cells' lowest transitions. The index is at 633 nm, from our DFT code's ε∞, with that spectrum's dispersion.", "check_against_measurements": {"summary": "Against measurements on dense films and bulk glasses of oxides and oxynitrides, this method's mean error, and its root-mean-square error in a change, were: density 1% low and 5% (45 cases); Young's modulus 18% low and 21% (29 cases); index 1% high and 3% (34 cases); dielectric constant κ 3% low and 37% (76 cases); Tauc gap 13% low and 23% (31 cases, and 1 with no value). Over amorphous materials of all sorts, they were 1% high and 2% for 50 bond lengths, and 1% high and 13% for 53 coordination numbers. No formation energy or thermal conductivity was compared. Those cases had ε∞ from VASP's finite field at one k-point, so the index and κ with our DFT code's ε∞ haven't been compared with measurements.", "properties": {"density": {"bar": "met", "least_change_taken_as_resolved": "12%"}, "Young's modulus": {"bar": "missed, with an error in a change of 21% (23% among films), against a bar of 11% and 64% for predicting no change", "least_change_taken_as_resolved": "26%"}, "refractive index": {"bar": "missed, with an error in a change of 4.1% among films, against a bar of 3.5% and 19% for predicting no change", "least_change_taken_as_resolved": "7%"}, "dielectric constant κ": {"bar": "missed, with an error in a change of 37% (45% among films), against a bar of 15% and 90% for predicting no change", "least_change_taken_as_resolved": "57%"}, "mean bond length": {"bar": "missed, with an error in a change of 2.7% among films, against a bar of 2% and 22% for predicting no change", "least_change_taken_as_resolved": "4%"}, "mean coordination number": {"bar": "missed, with an error in a change of 13% (15% among films), against a bar of 10% and 69% for predicting no change", "least_change_taken_as_resolved": "17%"}}}, "atoms_in_the_cell": {"Ga": 6, "O": 59, "Sn": 17, "Zn": 16}, "density_g_per_cm3": 6.029, "mean_coordination": 5.026, "mean_bond_length_angstrom": 2.011, "formation_energy_ev_per_atom": -1.723, "static_dielectric_constant": 14.315, "refractive_index": 2.082, "electronic_dielectric_constant": 4.123, "hse06_gap_between_levels_at_gamma_ev": 2.469, "failures": ["It gave no elastic constants. They came out unstable, which this method's noise can cause."], "structure_from_the_learned_potential": {"cubic_cell_side_angstrom": 10.696, "positions_angstrom": {"Ga": [[9.51, 8.108, 3.838], [2.31, 9.09, 4.849], [2.388, 6.387, 7.098], [1.339, 1.695, 0.08], [8.695, 1.759, 0.38], [8.116, 4.788, 6.98]], "O": [[1.608, 3.36, 0.885], [2.038, 9.631, 9.219], [2.774, 2.155, 5.876], [9.528, 9.368, 2.494], [3.429, 10.681, 7.45], [7.783, 6.2, 5.854], [0.583, 6.097, 2.384], [5.395, 1.723, 4.428], [5.262, 2.199, 7.088], [8.717, 2.47, 9.386], [2.629, 7.009, 3.973], [6.063, 1.631, 9.682], [5.594, 9.607, 6.263], [9.714, 4.824, 7.913], [6.742, 4.416, 8.186], [3.122, 1.425, 10.013], [2.717, 4.302, 3.773], [3.847, 5.192, 7.15], [1.609, 1.437, 3.215], [10.557, 1.768, 6.657], [9.751, 1.072, 4.177], [3.785, 5.737, 1.428], [1.233, 9.072, 3.334], [2.96, 8.253, 0.686], [10.589, 7.136, 4.976], [1.567, 5.069, 6.083], [4.873, 9.309, 9.554], [1.82, 0.078, 1.025], [5.044, 10.576, 1.131], [7.751, 0.388, 7.359], [9.0, 5.722, 0.054], [10.346, 1.177, 1.019], [4.254, 4.17, 9.744], [10.693, 3.634, 4.207], [8.205, 10.529, 10.615], [0.786, 1.692, 9.0], [10.29, 9.922, 7.688], [6.496, 5.19, 2.104], [6.654, 10.228, 3.287], [5.557, 7.201, 3.774], [7.633, 1.71, 1.99], [0.818, 7.127, 7.94], [8.366, 6.881, 2.982], [9.327, 3.509, 1.393], [5.283, 4.741, 4.704], [5.762, 7.32, 7.622], [3.383, 7.105, 8.805], [4.636, 2.724, 1.882], [3.779, 10.114, 4.397], [7.991, 2.992, 6.476], [6.696, 8.284, 0.93], [8.794, 9.034, 5.439], [1.082, 5.783, 10.203], [2.848, 8.107, 6.388], [5.932, 6.127, 10.37], [8.74, 7.746, 8.144], [1.198, 10.498, 5.695], [7.757, 3.876, 4.13], [10.457, 8.129, 10.241]], "Sn": [[4.342, 8.757, 7.653], [0.396, 10.656, 2.441], [5.727, 1.162, 2.522], [9.248, 0.217, 6.123], [7.028, 5.757, 4.04], [4.415, 0.734, 5.86], [9.914, 6.405, 9.144], [1.695, 7.745, 9.794], [7.143, 2.175, 8.126], [0.982, 5.52, 4.254], [9.05, 2.796, 3.178], [0.978, 1.954, 4.996], [3.426, 10.285, 10.692], [7.514, 6.508, 1.019], [1.393, 0.217, 7.747], [5.187, 5.609, 8.562], [4.112, 5.789, 3.395]], "Zn": [[6.329, 3.122, 5.327], [7.338, 8.021, 6.738], [9.271, 9.469, 9.363], [3.392, 3.982, 5.756], [4.857, 7.618, 0.378], [1.857, 7.576, 2.201], [2.661, 4.731, 10.693], [5.489, 9.066, 4.26], [10.228, 8.04, 6.709], [10.687, 4.81, 1.073], [7.759, 9.683, 1.794], [5.226, 4.308, 0.855], [2.776, 2.84, 2.42], [6.331, 10.463, 10.188], [4.37, 2.353, 8.97], [10.223, 2.96, 8.244]]}}, "structure_relaxed_by_dft": {"cubic_cell_side_angstrom": 10.683, "positions_angstrom": {"Ga": [[9.514, 8.095, 3.816], [2.318, 9.064, 4.841], [2.393, 6.371, 7.091], [1.312, 1.696, 0.094], [8.65, 1.767, 0.368], [8.12, 4.776, 6.949]], "O": [[1.595, 3.366, 0.889], [2.047, 9.603, 9.19], [2.784, 2.149, 5.854], [9.508, 9.348, 2.462], [3.421, 10.672, 7.441], [7.774, 6.2, 5.837], [0.583, 6.09, 2.383], [5.396, 1.727, 4.431], [5.247, 2.193, 7.099], [8.7, 2.481, 9.363], [2.633, 7.012, 3.974], [6.058, 1.643, 9.703], [5.596, 9.613, 6.267], [9.717, 4.822, 7.892], [6.741, 4.403, 8.159], [3.109, 1.42, 10.033], [2.723, 4.306, 3.756], [3.868, 5.191, 7.12], [1.629, 1.413, 3.209], [10.543, 1.769, 6.642], [9.737, 1.063, 4.161], [3.811, 5.764, 1.416], [1.197, 9.058, 3.352], [2.938, 8.243, 0.695], [10.578, 7.111, 4.97], [1.567, 5.044, 6.078], [4.856, 9.309, 9.551], [1.75, 0.032, 0.998], [5.014, 10.561, 1.153], [7.741, 0.38, 7.379], [8.987, 5.723, 0.034], [10.303, 1.234, 1.076], [4.246, 4.164, 9.73], [0.021, 3.617, 4.178], [8.191, 10.518, 10.604], [0.769, 1.677, 8.995], [10.275, 9.907, 7.667], [6.492, 5.17, 2.094], [6.663, 10.228, 3.305], [5.556, 7.195, 3.777], [7.601, 1.73, 1.989], [0.819, 7.122, 7.922], [8.365, 6.867, 2.961], [9.274, 3.554, 1.373], [5.293, 4.729, 4.689], [5.76, 7.318, 7.618], [3.383, 7.082, 8.806], [4.627, 2.721, 1.891], [3.785, 10.104, 4.382], [7.994, 2.964, 6.463], [6.664, 8.265, 0.944], [8.784, 9.028, 5.419], [1.081, 5.773, 10.182], [2.859, 8.095, 6.389], [5.945, 6.108, 10.344], [8.725, 7.742, 8.13], [1.21, 10.487, 5.688], [7.802, 3.893, 4.136], [10.443, 8.128, 10.23]], "Sn": [[4.342, 8.753, 7.659], [0.369, 10.648, 2.452], [5.712, 1.156, 2.532], [9.22, 0.224, 6.117], [7.029, 5.75, 4.022], [4.414, 0.734, 5.858], [9.905, 6.406, 9.121], [1.69, 7.732, 9.78], [7.118, 2.176, 8.122], [0.986, 5.503, 4.249], [9.057, 2.792, 3.147], [0.988, 1.944, 4.986], [3.402, 10.259, 0.016], [7.505, 6.497, 1.008], [1.39, 0.212, 7.741], [5.19, 5.601, 8.546], [4.115, 5.786, 3.39]], "Zn": [[6.35, 3.118, 5.305], [7.327, 8.027, 6.717], [9.24, 9.46, 9.339], [3.405, 3.968, 5.748], [4.822, 7.549, 0.429], [1.838, 7.579, 2.202], [2.663, 4.729, 0.005], [5.497, 9.054, 4.262], [10.219, 8.035, 6.684], [10.67, 4.813, 1.062], [7.734, 9.668, 1.792], [5.239, 4.268, 0.837], [2.767, 2.833, 2.417], [6.314, 10.443, 10.186], [4.35, 2.339, 8.972], [10.213, 2.96, 8.223]]}}, "run_times": ["r²SCAN response to a field in our DFT code, 4 runs (98 to 103 atoms): 26 to 36 s each on one H100."]}